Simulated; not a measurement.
{"formula": "Ag2CuSbS4", "space_group": "I-42m", "property": "effective masses", "method": {"name": "HSE06 with spin–orbit coupling and without phonons, as the bare bands' conductivity masses, averaged over each edge's carriers at 300 K", "program": "dft"}, "notes": ["Coordinates of k are in the reciprocal axes of the conventional cell.", "The remaining notes are on the crystal's structure and ground state.", "r²SCAN puts Cu's and Ag's filled d levels too high, so such a compound's gap is typically 0.6 to 1.1 eV too narrow, and can close."], "caution": "Some of these results are doubtful; see the notes after them.", "values": {"electron_mass_mₑ": 0.17, "electron_mass_in_the_lightest_direction_mₑ": 0.15, "electron_mass_in_the_heaviest_direction_mₑ": 0.22, "electron_density_of_states_mass_mₑ": 0.16, "effective_density_of_conduction_states_at_300_K_per_cm3": 1.5e+18, "hole_mass_mₑ": 0.65, "hole_mass_in_the_lightest_direction_mₑ": 0.64, "hole_mass_in_the_heaviest_direction_mₑ": 0.68, "hole_density_of_states_mass_mₑ": 1.0, "effective_density_of_valence_states_at_300_K_per_cm3": 2.7e+19}, "structure": {"cell": {"a": 5.453, "c": 12.046}, "sites": [["Ag", "4d", 0, 0.5, 0.25], ["Cu", "2a", 0, 0, 0], ["Sb", "2b", 0, 0, 0.5], ["S", "8i", 0.2423, 0.2423, 0.1125]], "relaxed_in": "r²SCAN", "starting_structure": "a calculated one from the Alexandria database"}, "ground_state": {"method": "r²SCAN", "program": "dft", "energy_above_hull_meV_per_atom": 33, "magnetic_order": "none"}, "notes_on_the_results": {"notes": ["Electrons at 300 K, from the DFT code's levels in HSE06, with spin–orbit coupling. The sums are on a k-mesh of 41,472 points, which is filled where there are carriers. HSE06's levels were found at 57 distinct points, and give a gap of 0.68 eV. The electrons lie in one valley at Γ. Another minimum is 0.28 eV further from the gap, in two valleys at the zone-boundary point k = (0.5, 0.5, 0).", "Over all their valleys, the conductivity mass is 0.15 mₑ in the ab plane and 0.22 along c, with a harmonic mean of 0.17. The density-of-states mass is 0.16 mₑ, and so the complexity factor is 0.9, which is that mass over the conductivity mass's harmonic mean in all three directions, both unrounded, to the power 3/2. Among the calculated states within 0.1 eV of the edge, the next band lies at least 1.91 eV higher at the same wavevector.", "Holes at 300 K, from the DFT code's levels in HSE06, with spin–orbit coupling. The sums are on a k-mesh of 13,824 points, which is filled where there are carriers. HSE06's levels were found at 204 distinct points, and give a gap of 0.68 eV. The holes lie in one valley at Γ.", "Over all their valleys, the conductivity mass is 0.64 mₑ in the ab plane and 0.68 along c, with a harmonic mean of 0.65. The density-of-states mass is 1.05 mₑ, and so the complexity factor is 2.0, which is that mass over the conductivity mass's harmonic mean in all three directions, both unrounded, to the power 3/2. Among the calculated states within 0.1 eV of the edge, the next band lies at least 0.03 eV lower at the same wavevector."], "on_the_method": {"known_error": "We have no test on so narrow a gap, and in our tests on 15 crystals without moments and with gaps over 1 eV, HSE06's electron masses were typically 10% from the measured ones, while holes' are less sure."}}, "run_times": {"this_property": ["HSE06 single point with band energies, 2 runs (8 atoms, 75 k-points, bands at 3 k-points): 29 s to 2.5 min each on 16 vCPUs.", "HSE06 single point (8 atoms, 75 k-points): 17 s on 16 vCPUs (AMD EPYC).", "r²SCAN single point with band energies, 2 runs (8 atoms, 32 k-points, bands at 36 k-points): 8 to 11 s each on 4 vCPUs (AMD EPYC).", "HSE06+SOC single point with band energies, 28 runs (8 atoms, 75 k-points): from 2.0 min (bands at 1 k-point) to 17 min (bands at 12 k-points) on 16 vCPUs, summing to 4.2 h.", "Together these used 68 vCPU-hours."]}}